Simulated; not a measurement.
{"step": "H2O* → OH* + H*", "covered_by": "O*, 8 in the cell, or 7.9 a nm²", "face": "Ru(0001)", "about": "Part of a network of reactions for the thermal atomic layer deposition of Ru on itself. The slab was cut from the crystal at rev-vdW-DF2's lattice (a = 2.711, c = 4.276 Å), and is 6.4 Å thick, with its lowest 50% of atoms held. In rev-vdW-DF2's tests of this slab with Cl, CO and an adatom, a finer k-mesh than the energies' moved an energy of adsorption by up to 0.01 eV (0.5%), a wider cell (where the site was the same) by 0.01 eV (0.6%), and more held layers by 0.07 eV (3.3%), where the percentages are of those energies' mean size.", "method": "Plane-wave PAW DFT in our DFT code. rev-vdW-DF2 made the structures and vibrations, from starts that learned potentials proposed, and r²SCAN+rVV10, optB88-vdW and RPBE are single points on those structures. optB88-vdW is close kin to rev-vdW-DF2, so their agreement shows little. RPBE has no dispersion, so it binds large fragments too weakly, to the slab and to each other. A star marks what is adsorbed. Energies are electronic, with no zero-point energy unless they say so. PET-MAD ran with D3 dispersion. The slab is Ru64, with its lowest 32 atoms held, in a cell of 1.02 nm² by 22.5 Å, with a dipole correction. Its k-mesh is 2×2 shifted for structures and 3×3 shifted for energies, which are extrapolated from a Gaussian smearing of 0.2 eV. Each energy had a search for lower electronic states. rev-vdW-DF2's also tested for a magnet, and the other methods have spin only where it found one. In a bond or a structure the slab's atoms are marked (s) and the layer's (l), and z is from the slab's highest atom under the layer alone. Atoms count as bonded within 1.22 times the sum of their covalent radii plus 0.1 Å, and hollows of different stacking aren't told apart. Wavenumbers are with the slab held still, so by the reduced mass the stretch of a bond to one of its atoms is too low, by up to about half where that atom is much the lighter. The layer is held still too, so the stretch of a heavy atom's bond to one of its light atoms can be several times too low. The layer's copies are spectators, and whatever the equation names is added to them. Every structure has that same count, which stay whole on the slab but are arranged anew, and its energy is taken against the layer alone, as its own search arranged it, which needn't be the lowest way. What is added can squeeze the spectators into the rest of a small cell, which can cost more than on a wide face at this coverage. Only a metal atom that is added, bare or in a complex, may bond to spectators, and not if one of its ligands is their like. Any other bond to one counts as another species, and so as another step. Whether such a layer would form, or last at a process's temperature, isn't tested here. Each reactant and product is at its lowest found, in a cell of its own with the whole layer.", "the_layer_alone_in_rev-vdW-DF2": {"copies_by_their_bonds": {"O to 3 Ru": 8}}, "search": "The learned potential PET-MAD began 18 scans and 40 guesses with the bonds half made, tried tops in 64 further arrangements of the spectators, and refined the lowest. DFT tried 3 of its lowest paths, and a lower one may exist. Moves between sites, of the spectators too, are taken to be faster than the step.", "known_errors": ["Against 15 barriers of small molecules on Ru, Rh, Ir and NiAl, derived from measurements (three are those of functionals that match molecular beams, one of them RPBE), the mean absolute error was 0.41 eV (46% of the mean size) in rev-vdW-DF2, 0.50 (55%) in r²SCAN+rVV10, 0.35 (39%) in optB88-vdW and 0.16 (18%) in RPBE. On average rev-vdW-DF2 put the 7 from the gas 0.56 eV (77%) too low, the 5 splittings on the surface 0.29 eV (31%) too low and the 3 recombinations 0.28 eV (22%) too high. In rev-vdW-DF2, 29 differences between them of over 0.2 eV (0.87 on average) were 58% off, and 86% had the right sign. So rev-vdW-DF2 missed our pass mark (0.2 eV and 25%, with differences under 50% off and 85% right in sign). RPBE met it. Trends between faces are barely tested. No measured case had a halogen, a precursor or a large ligand, or was on Mo or a silicide.", "That check is of clean faces. Among spectators only two values were checked, water's binding among O on Ru and CO's barrier to burning among O on Rh (with 0.44 of a layer, against the measured 0.5), and the mean absolute error was 0.18 eV (20% of the mean size) in rev-vdW-DF2, 0.33 (37%) in r²SCAN+rVV10, 0.18 (21%) in optB88-vdW and 0.27 (30%) in RPBE. These are too few for a pass.", "A lower arrangement may exist. A fragment that is no step's reactant has seldom had such a start.", "Of 161 random states and tops on covered faces, a search twice as long from another seed found one lower by over 0.1 eV for 29 (18%), by 1.12 eV at most, and only a higher one for 25. It found one for 1 of the 2 that had none.", "In 14 random cases with no spin in the narrower cells, VASP's r²SCAN+rVV10 gave the saddles' heights over their two ends within 0.008 eV of this program's on average (1.0% of their mean size), and 0.04 eV at worst."], "outcome": "The top is a saddle that was converged on DFT's forces, with a negative curvature along its mode. DFT relaxations from its two sides gave the structures before and after it. Those could stop at 0.05 eV/Å, so either may be a shelf and no true minimum.", "top_above_the_reactants_eV": {"covered": {"rev-vdW-DF2": 1.1, "r²SCAN+rVV10": 1.25, "optB88-vdW": 1.16, "RPBE": 1.15, "range": "0.15 eV, 13% of their mean size (0.15 eV without RPBE)"}, "clean": {"rev-vdW-DF2": 0.81, "r²SCAN+rVV10": 0.87, "optB88-vdW": 0.84, "RPBE": 0.89}}, "top_above_the_free_molecule_eV": {"covered": {"rev-vdW-DF2": 0.35, "r²SCAN+rVV10": 0.3, "optB88-vdW": 0.39, "RPBE": 0.88, "range": "0.58 eV, 121% of their mean size (0.09 eV without RPBE)", "signs": "agree"}, "clean": {"rev-vdW-DF2": 0.2, "r²SCAN+rVV10": 0.12, "optB88-vdW": 0.23, "RPBE": 0.72}}, "top_above_the_products_eV": {"covered": {"rev-vdW-DF2": 0.58, "r²SCAN+rVV10": 0.74, "optB88-vdW": 0.55, "RPBE": 0.44, "range": "0.30 eV, 52% of their mean size (0.19 eV without RPBE)"}, "clean": {"rev-vdW-DF2": 1.34, "r²SCAN+rVV10": 1.49, "optB88-vdW": 1.33, "RPBE": 1.17}}, "reaction_energy_eV": {"covered": {"rev-vdW-DF2": 0.52, "r²SCAN+rVV10": 0.5, "optB88-vdW": 0.61, "RPBE": 0.71, "range": "0.21 eV, 36% of their mean size (0.11 eV without RPBE)", "signs": "agree"}, "clean": {"rev-vdW-DF2": -0.53, "r²SCAN+rVV10": -0.62, "optB88-vdW": -0.49, "RPBE": -0.28}}, "rise_of_the_top_from_the_clean_face_eV": {"rev-vdW-DF2": 0.15, "r²SCAN+rVV10": 0.18, "optB88-vdW": 0.16, "RPBE": 0.17, "range": "0.03 eV, 18% of their mean size (0.03 eV without RPBE)", "signs": "agree"}, "rates": {"about": "By transition-state theory, at kT/h over the highest in free energy of the top and the two sides, with no tunnelling, diffusion or count of equivalent paths. Where two fragments meet, a constant is per site, and is to be multiplied by both coverages. The adsorbate's atoms vibrate harmonically on a rigid slab, with imaginary modes and those under 50 cm⁻¹ raised to that, which understates the entropy of what is loosely bound. They leave out the layer's own vibrations and the entropy of its arrangements.", "°C": [200, 300, 400], "forward": {"rev-vdW-DF2_zero_point_change_to_the_top_eV": -0.22, "rev-vdW-DF2_prefactor_over_the_top_at_300_°C_per_s": "3.5e+12", "log10_rate_constant_per_s": {"rev-vdW-DF2": [3.1, 4.8, 6.0], "r²SCAN+rVV10": [1.6, 3.5, 4.9], "optB88-vdW": [2.5, 4.3, 5.6], "RPBE": [2.6, 4.4, 5.7], "range": [1.5, 1.3, 1.1], "range_without_RPBE": [1.5, 1.3, 1.1]}}, "backward": {"rev-vdW-DF2_zero_point_change_to_the_top_eV": -0.05, "rev-vdW-DF2_prefactor_over_the_top_at_300_°C_per_s": "1.2e+13", "log10_rate_constant_per_s": {"rev-vdW-DF2": [7.4, 8.5, 9.2], "r²SCAN+rVV10": [5.7, 7.0, 8.0], "optB88-vdW": [7.8, 8.8, 9.4], "RPBE": [8.9, 9.7, 10.2], "range": [3.2, 2.7, 2.2], "range_without_RPBE": [2.1, 1.8, 1.4]}}, "from_the_gas": {"about": "Of an ideal gas that is trapped at every collision, and then either leaves or takes this step, on 15 sites a nm². It assumes a free way to where the path begins, which may be a ready hole in the layer, so the real chance may be orders of magnitude lower.", "collisions_per_site_and_s_at_10_Pa": [19000.0, 17000.0, 16000.0], "log10_chance_per_collision_if_the_way_in_is_free": {"rev-vdW-DF2": [-5.5, -5.0, -4.6], "r²SCAN+rVV10": [-5.0, -4.6, -4.3], "optB88-vdW": [-5.9, -5.4, -4.9], "RPBE": [-11.2, -9.7, -8.6], "range": [6.2, 5.1, 4.3], "range_without_RPBE": [0.9, 0.8, 0.6]}}}, "in_rev-vdW-DF2": {"apart": {"H2O*": "O to 1 Ru", "H*": "H to 3 Ru", "OH*": "O to 3 Ru"}, "along_the_path": {"before": {"eV_against_the_top_on_the_structures_mesh": -1.16, "parting_O1–H2_Å": 0.98, "bonded": "O to 1 Ru"}, "top": {"eV_against_the_top_on_the_structures_mesh": 0.0, "parting_O1–H2_Å": 1.54, "bonded": "O to 1 Ru; H to 1 Ru"}, "after": {"eV_against_the_top_on_the_structures_mesh": -0.28, "parting_O1–H2_Å": 2.41, "bonded": "O to 1 Ru; H to 2 Ru"}}, "at_the_top": {"bonds_to_the_slab_Å": {"O1–Ru(s)": [2.05], "H2–Ru(s)": [1.83]}, "own_bonds_Å": {"O1–H3": 0.98}, "bader_charge_e": -0.31, "bader_charges_e": {"O1": -0.95, "H2": 0.1, "H3": 0.55}, "work_function_eV": {"the_layer_alone": 6.06, "with_it": 6.06}, "wavenumbers_cm-1": "888i 162 204 335 482 671 764 937 3599", "to_the_nearest_spectators_Å": ["H2–O(l) 2.60", "H2–O(l) 2.70", "O1–O(l) 3.01"], "structure_Å": "O1 0.00 0.00 1.92; H2 -1.07 0.87 1.23; H3 0.59 0.65 2.36; Ru(s) 0.25 -0.03 -0.11; Ru(s) -1.16 2.24 0.02; O(l) 0.27 3.11 1.15; O(l) -2.49 3.16 1.21; O(l) -2.42 -1.61 1.14"}}, "run_times": ["a search for a fragment's layers with the learned potential PET-MAD (82 atoms): 707 s on 16 vCPUs (AMD EPYC).", "anneals by molecular dynamics, and relaxations with a learned potential, and not DFT (72 atoms): 100 s on one shared H100.", "relaxations with a learned potential, and not DFT (72 atoms): 1 s on one shared H100.", "rev-vdW-DF2 relaxation of a slab in our DFT code, 4 runs (72 atoms): 32 to 37 s each on 16 vCPUs (AMD EPYC).", "rev-vdW-DF2 single point on a slab in our DFT code, with a search for lower electronic states, 3 runs (72 to 75 atoms): 19 to 232 s each on 16 vCPUs (AMD EPYC).", "a search for a fragment's poses with the learned potential PET-MAD (67 atoms): 61 s on 16 vCPUs (AMD EPYC).", "a search for a step's saddles with the learned potential PET-MAD, 2 runs (67 to 75 atoms): 296 to 354 s each on 16 vCPUs (AMD EPYC).", "a search for a fragment's poses among spectators with the learned potential PET-MAD (75 atoms): 114 s on 16 vCPUs (AMD EPYC).", "rev-vdW-DF2 search for a saddle and its ends in our DFT code, with the learned potential PET-MAD choosing the steps (75 atoms): 542 s on 16 vCPUs (AMD EPYC).", "r²SCAN+rVV10 single point on a slab in our DFT code, with a search for lower electronic states, 2 runs (72 to 75 atoms): 113 to 129 s each on 16 vCPUs (AMD EPYC).", "optB88-vdW single point on a slab in our DFT code, with a search for lower electronic states, 2 runs (72 to 75 atoms): 36 to 38 s each on 16 vCPUs (AMD EPYC).", "RPBE single point on a slab in our DFT code, with a search for lower electronic states, 2 runs (72 to 75 atoms): 29 to 38 s each on 16 vCPUs (AMD EPYC).", "rev-vdW-DF2 force constants of an adsorbate by finite differences in our DFT code (75 atoms): 206 s on 16 vCPUs (AMD EPYC)."]}